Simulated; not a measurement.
{"formula": "MgSnP2O7", "space_group": "P-1", "property": "relaxed structure and formation energy", "method": {"name": "r²SCAN", "program": "dft", "known_error": "On oxides and halides in our tests, it missed measured formation enthalpies by 0.07 eV per atom and volumes by 1% on average. Its competing phases and elements may have used any of our builds. Put on one zero, their energies agreed within 0.13 meV per atom in nine of ten, but about one magnetic run in fifty ended in another state."}, "notes": ["A learned potential took the relaxation's first steps, and DFT finished it. No distortion of lower symmetry was looked for, except any that an order of spins or orbitals brings, so the crystal may be unstable against one.", "The values with spin–orbit coupling rest on a further run, with no atom moved. All the others leave it out.", "The hull is built from a list of measured and predicted phases of these elements, in the same method. Most of those were relaxed by a learned potential and then loosely by DFT, which in a few left the potential's cell as it was.", "A label such as P1 counts that element's sites, in the structure's order.", "The gap in r²SCAN is typically 20 to 30% too narrow, by our tests."], "values": {"formation_energy_eV_per_atom": -2.364, "energy_above_hull_meV_per_atom": 53, "cohesive_energy_eV_per_atom": 5.24, "band_gap_eV": 3.82, "gap_is_direct": false, "least_direct_gap_eV": 3.88, "density_g_per_cm3": 3.89, "volume_Å3_per_atom": 12.3, "magnetic_order": "none", "formation_energy_with_spin_orbit_eV_per_atom": -2.361, "band_gap_with_spin_orbit_eV": 3.79, "least_direct_gap_with_spin_orbit_eV": 3.85, "dimensions_of_bonding": 3, "is_polar": false, "nearest_neighbours_Å": {"P–O": 1.51, "Mg–O": 2.0, "Sn–O": 2.11}, "neighbours": {"Mg": "5 O at 2.00 to 2.16 Å [MgO₅ square pyramid]", "Sn": "5 O (2 at 2.11 to 2.16 and 3 at 2.55 to 2.63 Å, the nearest two 82° apart) [1 more O at 3.05 Å]", "P1 and P2": "4 O at 1.51 to 1.62 Å", "O1, O4 and O7": "1 P at 1.51 to 1.53 Å, 1 Mg at 2.00 to 2.11 Å and 1 Sn at 2.55 to 2.63 Å", "O2": "1 P at 1.53 Å and 2 Mg at 2.10 and 2.16 Å", "O3": "2 P at 1.61 and 1.62 Å (129° apart)", "O5 and O6": "1 P at 1.52 Å and 1 Sn at 2.11 to 2.16 Å (P–O–Sn 120 to 130°)"}, "shortest_distances_of_other_pairs_Å": {"Mg–Mg": 3.21, "Sn–Sn": 3.42, "Mg–Sn": 3.55}, "lowest_mixture_of_other_formulas": [{"formula": "Mg2P2O7", "space_group": "P2_1/c", "share_of_atoms": 0.5, "formation_energy_eV_per_atom": -2.772, "structure_is_from": "the Materials Project"}, {"formula": "Sn2P2O7", "space_group": "P-1", "share_of_atoms": 0.5, "formation_energy_eV_per_atom": -2.061, "structure_is_from": "the Materials Project"}], "energy_above_that_mixture_meV_per_atom": 53}, "structure": {"cell": {"a": 6.599, "b": 6.617, "c": 6.854, "alpha": 83.24, "beta": 87.95, "gamma": 65.54}, "sites": [["Mg", "2i", 0.1779, 0.3839, 0.1766], ["Sn", "2i", 0.3912, 0.7449, 0.3476], ["P", "2i", 0.1637, 0.1747, 0.635], ["P", "2i", 0.2616, 0.7558, 0.8855], ["O", "2i", 0.0621, 0.6371, 0.3425], ["O", "2i", 0.1221, 0.6182, 0.9149], ["O", "2i", 0.136, 0.9456, 0.7075], ["O", "2i", 0.2354, 0.1528, 0.4208], ["O", "2i", 0.2574, 0.8765, 0.0618], ["O", "2i", 0.3373, 0.1798, 0.7713], ["O", "2i", 0.5011, 0.3748, 0.1825]], "relaxed_in": "r²SCAN", "before_relaxation": {"source": "a calculated one from the Alexandria database", "space_group": "P-1", "cell": {"a": 6.693, "b": 6.72, "c": 7.001, "alpha": 81.97, "beta": 87.16, "gamma": 65.88}, "sites": [["Mg", "2i", 0.1705, 0.3935, 0.1814], ["Sn", "2i", 0.3863, 0.7438, 0.3455], ["P", "2i", 0.1654, 0.1727, 0.632], ["P", "2i", 0.2668, 0.7512, 0.8829], ["O", "2i", 0.0591, 0.6435, 0.3419], ["O", "2i", 0.1256, 0.6151, 0.9159], ["O", "2i", 0.1404, 0.9422, 0.7069], ["O", "2i", 0.2298, 0.1564, 0.4184], ["O", "2i", 0.267, 0.8685, 0.0547], ["O", "2i", 0.3373, 0.1807, 0.7623], ["O", "2i", 0.4998, 0.3782, 0.1893]]}}, "notes_on_the_results": {"notes": ["Through its 5 O, Mg shares edges with 1 Mg and 1 Sn, and corners with 1 Sn and 5 P. Through its 5 O, Sn shares an edge with 1 Mg, and corners with 1 Mg and 5 P. Through its 4 O, P1 shares corners with 2 Mg, 3 Sn and 1 P (P–O–P 129°). Through its 4 O, P2 shares corners with 3 Mg, 2 Sn and 1 P (P–O–P 129°).", "The formation energy is relative to hcp Mg, grey Sn, black P (measured enthalpies usually start from red P or else from white P, which lies higher) and O₂ molecules.", "Another structure of this formula, one from the Materials Project in space group P2_1/c, lies 17 meV per atom below the crystal. That structure has a formation energy of −2.380 eV per atom and 13.1 Å³ per atom, and is listed with 44 atoms in its primitive cell. On its own mesh of k-points, that structure's gap is 4.1 eV in r²SCAN.", "No moments survive from a start with parallel spins.", "The band gap is indirect, from the zone-boundary point k = (0.5, 0, 0) to the zone-boundary point k = (0.5, 0.5, 0). The least direct gap lies at a point near k = (0.42, 0.23, −0.12). Here k is in the reciprocal axes of the conventional cell."]}, "run_times": {"relaxation_and_ground_state": ["The learned potential PET-MAD, first guess at the structure, which DFT may not use (22 atoms): 14 s on 4 vCPUs (AMD EPYC).", "r²SCAN single point, 2 runs (22 atoms): 7 s (48 k-points, spin-polarised) and 23 s (180 k-points) on 16 vCPUs.", "r²SCAN single point (22 atoms, 3×3×3 k-mesh): 8 s on 4 vCPUs (AMD EPYC).", "r²SCAN relaxation (22 atoms, 48 k-points, 7 steps): 22 s on 16 vCPUs (Intel Xeon).", "r²SCAN single point with band energies, 3 runs (22 atoms, 48 k-points): from 10 s (bands at 155 k-points) to 14 s (bands at 60 k-points) on 16 vCPUs, summing to 34 s.", "r²SCAN+SOC single point with band energies (22 atoms, 3×3×3 k-mesh, bands at 15 k-points): 28 s on 16 vCPUs (Intel Xeon).", "Together these used 32 vCPU-minutes."]}}